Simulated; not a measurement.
{"material": "Hf0.5Zr0.5O2 with Sc on 6.25% of the cation sites and compensating vacancies on 1.56% of the O sites, as a (111) film at +3% biaxial strain", "series": ["Hf0.5Zr0.5O2 with 2 X on cation sites and 1 anion vacancy, in a cell of 32 formula units, as a (111) film at +3% strain: the element X changes", "Hf0.5Zr0.5O2 with 2 Sc on cation sites and 1 anion vacancy, in a cell of 32 formula units, as a (111) film: the strain changes", "Fluorite oxides with 2 Sc on cation sites and 1 anion vacancy, in a cell of 32 formula units, as a (111) film at +3% strain: the host changes"], "method": "Plane-wave PAW DFT in our DFT code, with static nuclei, in a neutral periodic cell of 32 formula units, Hf15Zr15Sc2O63. Structures were searched with the learned potential PET-MAD, which also proposed the steps, and relaxed on r²SCAN+rVV10's forces at the k-point (¼, ¼, ¼). Values in r²SCAN, PBEsol and LDA are each relaxed again in that functional, on its own lattice, and HSE06's are single points on the r²SCAN+rVV10 structures. Energies, gaps and charges are taken on four k-points that include Γ, after a search for lower electronic states, which also tries spin in the main method, and in the others if the gap is narrow. A gap is between the last filled and the first empty level there, a defect's included. The smooth cutoff is centred at 570 eV, or 510 eV in HSE06. The film is a bulk cell with no surfaces, whose plane is held at this strain from the same composition's stress-free polar phase (positive is tensile). It can stretch and shear out of that plane. The polar phase's long axis is a, its polar and spacer layers alternate along b, and its polar axis is c. Space groups are those of the pure oxides. The starting state was tested for a plateau by relaxing its atoms further, towards 0.001 eV/Å, and then its cell if they moved, and any fall of over 0.5 meV per formula unit was kept. The reversed states and any minimum on a route weren't tested so. The cations are in one fixed quasi-random arrangement. VASP 6.6.1 repeated the r²SCAN+rVV10 points at (¼, ¼, ¼) and 600 eV. Coordinations are Hoppe's effective ones, with their weighted bond lengths. The dopants' and vacancies' sites aren't searched again in the reversed state, so it can differ in energy. Uniform reversal is a climbing elastic band on which the rows of anions along c are held in step, as is the ions' net shift along a and b. The atoms are otherwise free. A barrier is its top over the starting state. That top wasn't tested for a second unstable direction, so a lower way may lie beside it. The polarisation is half the charge that a reversal moves along c, by Berry phases. Those phases, and the images' and the reversed state's energies, are at (¼, ¼, ¼). The steepest slope is the field along c at which the band's own path would run downhill throughout. Nothing is relaxed in a field, so it only estimates the intrinsic coercive field. Real films switch by nuclei and moving walls, at lower fields. The free path holds no atoms, and its barrier depends on the cell's size. It was searched with PET-MAD, on which its way between the saddles rests. The other methods have only the saddle that is highest in the main one.", "known_errors": ["The checks against measurements give mean differences, for r²SCAN+rVV10 unless another method is named. Our marks were set beforehand. A value's is in brackets, and changes between compositions or stresses have to be within 50% of their size, with 80% going the right way.", "The polarisation by the tetragonal route, against spontaneous ones inferred from Y-doped HfO2 films: 12% off on 3 values (mark 20%). This met our marks.", "That polarisation, against √3 times the remanent one of (111) HfO2 films with Ce, Y or Zr: 2.1 times as large on 5 values (mark 20%); the changes are 46% off; 2 of 2 go the right way. This missed our marks. A remanent value counts only the part of a film that is polar and switches.", "The steepest slope of a uniform reversal's energy against its polarisation, on the route where it's least, against the coercive fields along c of (111) HfO2 films with Ce, Y or Zr: 7.7 times as large on 5 values (mark 50%). This missed our marks. Films switch by nuclei and moving walls.", "Barriers have no measured values. Other dopants weren't checked, nor the effects of vacancies or strain.", "VASP's r²SCAN+rVV10 differs by 4% on 22 barriers (of 74 meV per formula unit on average).", "In undoped crystals, on 24 barriers (of 106 meV per formula unit on average), the differences from the RPA are 5% for r²SCAN+rVV10, 7% for r²SCAN, 5% for PBEsol, 9% for LDA and 12% for HSE06.", "The free path is searched twice, the second time harder, and the lower sound one is kept. ", "Our DFT code warns that the Berry phases' mesh is coarse, but 2×2×4 k-points changed 15 polarisations by 0.3% at most.", "Another quasi-random arrangement of the dopants changed 48 uniform barriers by 11% on average, and 37 meV per formula unit at most."], "doubts": ["Some of these results are doubtful; see the notes after them."], "starting_state": {"r²SCAN+rVV10": {"a_b_c_A": [5.307, 5.101, 5.124], "angles_deg": [92.2, 92.1, 92.0], "volume_per_cation_site_A3": 34.6, "by_element": {"Sc": {"coordination": 5.8, "bond_A": 2.138, "bader_charge_e": 2.12}, "Hf": {"coordination": 6.5, "bond_A": 2.14, "bader_charge_e": 2.73}, "Zr": {"coordination": 6.4, "bond_A": 2.148, "bader_charge_e": 2.69}, "O": {"coordination": 3.3, "bond_A": 2.145, "bader_charge_e": -1.36}}, "mean_anion_shifts_from_fluorite_A": {"tetragonal_along_a": 0.357, "polar_along_c": 0.223, "antipolar_along_c": 0.232}, "mean_stress_in_the_plane_GPa": 8.2}, "gap_eV": {"r²SCAN+rVV10": 3.96, "HSE06": 5.11}}, "uniform_reversal": {"by the tetragonal structure": {"motion": "The threefold oxygens go back through their fluorite sites, and the same layers end polar.", "barrier_meV_per_formula_unit": {"r²SCAN+rVV10": 21.0, "r²SCAN": 19.0, "PBEsol": 20.5, "LDA": 20.8, "HSE06": 21.7, "r²SCAN+rVV10 in VASP": 21.4}, "polarisation_uC_per_cm2": {"r²SCAN+rVV10": 39.8, "r²SCAN": 36.8, "PBEsol": 40.6, "LDA": 43.6}, "steepest_slope_as_a_field_there_and_back_MV_per_cm": {"r²SCAN+rVV10": [4.4, 4.6], "r²SCAN": [5.0, 3.3], "PBEsol": [4.6, 4.5], "LDA": [5.4, 5.4]}, "reversed_state's_energy_meV_per_formula_unit": {"r²SCAN+rVV10": 7.0, "r²SCAN": 7.5, "PBEsol": 7.1, "LDA": 6.8}, "r²SCAN+rVV10": {"band": "It began as a straight one by the undistorted tetragonal structure, since a band by way of the relaxed tetragonal minimum was higher.", "polarisation_normal_to_the_film_uC_per_cm2": 22.3, "anions'_mean_travel_against_the_cations_A": 0.45, "effective_charge_of_an_anion_over_that_travel_e": -1.94, "images": {"charge_switched_uC_per_cm2": [0.0, 6.5, 14.1, 23.6, 31.6, 38.1, 40.6, 44.8, 57.4, 60.7, 66.9, 73.6, 79.7], "energy_meV_per_formula_unit": [0.0, 4.0, 10.1, 12.6, 15.0, 15.8, 14.0, 14.9, 20.8, 20.5, 16.9, 10.5, 7.0], "largest_force_left_eV_per_A": 0.07}}, "top": {"r²SCAN+rVV10": {"a_b_c_A": [5.271, 5.127, 5.094], "angles_deg": [92.2, 92.9, 92.1], "volume_per_cation_site_A3": 34.32, "by_element": {"Sc": {"coordination": 6.1, "bond_A": 2.149, "bader_charge_e": 2.13}, "Hf": {"coordination": 6.2, "bond_A": 2.124, "bader_charge_e": 2.73}, "Zr": {"coordination": 6.0, "bond_A": 2.132, "bader_charge_e": 2.69}, "O": {"coordination": 3.2, "bond_A": 2.131, "bader_charge_e": -1.36}}, "mean_anion_shifts_from_fluorite_A": {"tetragonal_along_a": 0.323, "polar_along_c": -0.098, "antipolar_along_c": -0.117}, "mean_stress_in_the_plane_GPa": 5.1}, "gap_eV": {"r²SCAN+rVV10": 4.15, "HSE06": 5.29}}}, "with the layers changing roles": {"motion": "The spacer layers turn polar as the polar ones turn into spacers. Halfway is the Pbcn structure, or the tetragonal one where the antipolar shift vanishes.", "barrier_meV_per_formula_unit": {"r²SCAN+rVV10": 62.5, "HSE06": 28.2, "r²SCAN+rVV10 in VASP": 65.3}, "HSE06_along_the_band": {"about": "The r²SCAN+rVV10 top is image 6, where the start is 0. HSE06 was run on each inner image whose r²SCAN+rVV10 energy over the start is positive and exceeds 80% of HSE06's at that top, and its highest counts as its top. Its own path wasn't relaxed.", "energy_by_image_meV_per_formula_unit": {"2": 11.5, "3": 21.2, "4": 23.9, "5": 20.8, "6": 15.2, "7": 17.0, "8": 28.2, "9": 25.1, "10": 11.0}}, "another_way": "In r²SCAN+rVV10 this band keeps an antipolar shift halfway, as the Pbcn structure does. A second band to the same state, begun by the tetragonal structure, didn't settle on a saddle. Its highest image lies at 16.9 meV per formula unit.", "polarisation_uC_per_cm2": {"r²SCAN+rVV10": 39.3, "r²SCAN": 36.2, "PBEsol": 39.7, "LDA": 42.8}, "reversed_state's_energy_meV_per_formula_unit": {"r²SCAN+rVV10": -0.2, "r²SCAN": -1.7, "PBEsol": 0.1, "LDA": 2.0}, "no_field": "In r²SCAN+rVV10, r²SCAN, PBEsol and LDA the band takes another way, or is too irregular for one.", "antipolar_shift_near_halfway_A": {"r²SCAN+rVV10": 0.34, "r²SCAN": 0.23, "PBEsol": 0.19, "LDA": 0.08}, "r²SCAN+rVV10": {"polarisation_normal_to_the_film_uC_per_cm2": 22.1, "anions'_mean_travel_against_the_cations_A": 0.444, "effective_charge_of_an_anion_over_that_travel_e": -1.94, "images": {"charge_switched_uC_per_cm2": [0.0, 7.2, 14.3, 21.0, 27.0, 32.4, 39.2, 36.9, 40.4, 50.3, 60.8, 71.1, 78.6], "energy_meV_per_formula_unit": [0.0, 6.9, 24.6, 43.2, 54.8, 59.3, 62.6, 60.9, 58.6, 44.9, 22.4, 6.0, -0.2], "largest_force_left_eV_per_A": 0.07}}, "top": {"r²SCAN+rVV10": {"a_b_c_A": [5.542, 5.035, 5.22], "angles_deg": [91.8, 88.5, 90.0], "volume_per_cation_site_A3": 36.39, "by_element": {"Sc": {"coordination": 5.4, "bond_A": 2.087, "bader_charge_e": 2.12}, "Hf": {"coordination": 5.8, "bond_A": 2.087, "bader_charge_e": 2.73}, "Zr": {"coordination": 5.7, "bond_A": 2.1, "bader_charge_e": 2.7}, "O": {"coordination": 2.9, "bond_A": 2.095, "bader_charge_e": -1.36}}, "mean_anion_shifts_from_fluorite_A": {"tetragonal_along_a": 0.513, "polar_along_c": 0.003, "antipolar_along_c": 0.338}, "mean_stress_in_the_plane_GPa": 3.2}, "gap_eV": {"r²SCAN+rVV10": 4.03, "HSE06": 5.19}}}, "across the cation planes": {"motion": "The threefold oxygens go on through a plane of cations, by the Pbcm structure. That moves charge the opposite way to the other two routes.", "barrier_meV_per_formula_unit": {"r²SCAN+rVV10": 168.6, "r²SCAN": 179.1, "PBEsol": 166.1, "LDA": 168.3, "HSE06": 194.4, "r²SCAN+rVV10 in VASP": 169.9}, "polarisation_uC_per_cm2": {"r²SCAN+rVV10": 74.0, "r²SCAN": 76.7, "PBEsol": 73.8, "LDA": 72.7}, "steepest_slope_as_a_field_there_and_back_MV_per_cm": {"r²SCAN+rVV10": [17.3, 17.8], "r²SCAN": [17.7, 18.0], "PBEsol": [17.4, 18.0], "LDA": [18.6, 19.5]}, "reversed_state's_energy_meV_per_formula_unit": {"r²SCAN+rVV10": -5.9, "r²SCAN": -6.3, "PBEsol": -6.4, "LDA": -6.7}, "r²SCAN+rVV10": {"polarisation_normal_to_the_film_uC_per_cm2": 41.5, "anions'_mean_travel_against_the_cations_A": 0.803, "effective_charge_of_an_anion_over_that_travel_e": -2.02, "images": {"charge_switched_uC_per_cm2": [0.0, 9.8, 21.5, 36.1, 53.4, 72.9, 92.6, 110.6, 126.2, 138.7, 148.0], "energy_meV_per_formula_unit": [0.0, 8.8, 39.7, 93.2, 146.7, 168.3, 149.6, 101.0, 42.4, 4.0, -5.9], "largest_force_left_eV_per_A": 0.08}}, "top": {"r²SCAN+rVV10": {"a_b_c_A": [5.34, 5.048, 5.083], "angles_deg": [93.3, 92.2, 92.2], "volume_per_cation_site_A3": 34.15, "by_element": {"Sc": {"coordination": 5.3, "bond_A": 2.101, "bader_charge_e": 2.1}, "Hf": {"coordination": 6.1, "bond_A": 2.129, "bader_charge_e": 2.72}, "Zr": {"coordination": 5.9, "bond_A": 2.138, "bader_charge_e": 2.67}, "O": {"coordination": 3.1, "bond_A": 2.121, "bader_charge_e": -1.35}}, "mean_anion_shifts_from_fluorite_A": {"tetragonal_along_a": 0.332, "polar_along_c": 0.613, "antipolar_along_c": 0.615}, "mean_stress_in_the_plane_GPa": 9.6}, "gap_eV": {"r²SCAN+rVV10": 3.86, "HSE06": 4.94}}}}, "easiest_uniform_route": {"r²SCAN+rVV10": "by the tetragonal structure", "HSE06": "by the tetragonal structure"}, "lowest_free_path_found": {"search": "PET-MAD relaxed 14 paths, towards 3 reversed states. The one that was kept, by its r²SCAN+rVV10 top, began as the route by the tetragonal structure, taken as a moving front. It has 3 high summits in PET-MAD, of which r²SCAN+rVV10 refined 1.", "barrier_meV_per_formula_unit": {"r²SCAN+rVV10": 14.3, "r²SCAN": 12.7, "PBEsol": 13.8, "LDA": 13.2, "HSE06": 16.2, "r²SCAN+rVV10 in VASP": 14.7}, "r²SCAN+rVV10": {"barrier_eV_per_cell": 0.46, "barrier_over_the_lowest_uniform_one": 0.68, "rows_of_oxygen_at_the_top": {"under a fifth of the way": 0, "on their way": 4, "over four fifths of the way": 4}}, "top": {"r²SCAN+rVV10": {"a_b_c_A": [5.28, 5.115, 5.096], "angles_deg": [92.3, 92.8, 92.2], "volume_per_cation_site_A3": 34.31, "by_element": {"Sc": {"coordination": 6.1, "bond_A": 2.152, "bader_charge_e": 2.13}, "Hf": {"coordination": 6.2, "bond_A": 2.123, "bader_charge_e": 2.73}, "Zr": {"coordination": 6.1, "bond_A": 2.136, "bader_charge_e": 2.69}, "O": {"coordination": 3.2, "bond_A": 2.133, "bader_charge_e": -1.36}}, "mean_anion_shifts_from_fluorite_A": {"tetragonal_along_a": 0.332, "polar_along_c": -0.138, "antipolar_along_c": -0.132}, "mean_stress_in_the_plane_GPa": 5.2}, "gap_eV": {"r²SCAN+rVV10": 4.22, "HSE06": 5.36}}}, "changes": {"from": "Hf0.5Zr0.5O2 with Sc on 6.25% of the cation sites and compensating vacancies on 1.56% of the O sites, as a (111) film at 0% biaxial strain", "the barrier to uniform reversal by the tetragonal structure, in meV per formula unit": {"r²SCAN+rVV10": -27.3, "r²SCAN": -29.6, "PBEsol": -25.7, "LDA": -22.0, "HSE06": -25.1, "methods_agree_on_the_sign": "yes"}, "the barrier to uniform reversal with the layers changing roles, in meV per formula unit": "Not compared, as the two cases' bands pass by different structures halfway.", "the barrier to uniform reversal across the cation planes, in meV per formula unit": {"r²SCAN+rVV10": 17.2, "r²SCAN": 18.0, "PBEsol": 14.1, "LDA": 16.3, "HSE06": 16.6, "methods_agree_on_the_sign": "yes"}, "the barrier on the lowest free path found, in meV per formula unit": {"r²SCAN+rVV10": -30.7, "r²SCAN": -33.1, "PBEsol": -29.1, "LDA": -25.5, "HSE06": -27.7, "methods_agree_on_the_sign": "yes", "note": "The two paths differ in kind, as only one has its rows in step at its top."}, "the polarisation that reverses by the tetragonal structure, in μC/cm²": {"r²SCAN+rVV10": -10.3, "r²SCAN": -11.6, "PBEsol": -10.1, "LDA": -9.0, "methods_agree_on_the_sign": "yes"}, "the polarisation that reverses across the cation planes, in μC/cm²": {"r²SCAN+rVV10": 7.2, "r²SCAN": 8.9, "PBEsol": 7.3, "LDA": 6.1, "methods_agree_on_the_sign": "yes"}}, "r²SCAN+rVV10_structure_at_the_top_by_the_tetragonal_structure": {"cell_A": [[10.537, -0.135, -0.268], [-0.259, 10.247, -0.268], [-0.259, -0.135, 10.184]], "fractional_positions": {"Sc": "0.9865 0.0113 0.0344; 0.2479 0.5096 0.2829", "Hf": "0.9915 0.0056 0.5269; 0.0008 0.2571 0.7762; 0.9933 0.5020 0.5255; 0.0194 0.7543 0.2704; 0.2383 0.2356 0.5227; 0.2403 0.7336 0.5248; 0.5123 0.2471 0.2780; 0.5102 0.2579 0.7670; 0.5034 0.5113 0.0137; 0.4915 0.5069 0.5188; 0.5097 0.7441 0.2713; 0.7625 0.9976 0.7653; 0.7334 0.2406 0.0238; 0.7441 0.2368 0.5234; 0.7391 0.7480 0.0235", "Zr": "0.0204 0.2520 0.2704; 0.9945 0.5113 0.0320; 0.0038 0.7572 0.7781; 0.2532 0.9952 0.2651; 0.2541 0.9844 0.7559; 0.2306 0.2280 0.0068; 0.2541 0.4912 0.7633; 0.2422 0.7371 0.0183; 0.4856 0.0085 0.0236; 0.4931 0.0074 0.5241; 0.5139 0.7585 0.7626; 0.7562 0.9977 0.2673; 0.7555 0.4947 0.2670; 0.7595 0.5028 0.7666; 0.7485 0.7382 0.5166", "O": "0.1427 0.1224 0.1491; 0.0988 0.1137 0.3961; 0.1434 0.1138 0.6467; 0.0857 0.1278 0.9010; 0.1103 0.3727 0.1306; 0.1703 0.3598 0.3858; 0.0906 0.3603 0.6290; 0.1614 0.3617 0.8754; 0.1463 0.6274 0.1522; 0.1008 0.6161 0.3991; 0.1459 0.6125 0.6487; 0.0930 0.6223 0.9015; 0.0919 0.8713 0.1329; 0.1770 0.8559 0.3779; 0.0960 0.8618 0.6250; 0.1694 0.8542 0.8720; 0.3883 0.1514 0.1394; 0.3521 0.1348 0.3959; 0.3928 0.1281 0.6482; 0.3343 0.1085 0.8978; 0.4163 0.3960 0.3538; 0.3471 0.3795 0.6267; 0.4054 0.3691 0.8942; 0.3953 0.6061 0.1467; 0.3564 0.6403 0.4001; 0.3947 0.6252 0.6465; 0.3476 0.6170 0.8997; 0.3389 0.8895 0.1214; 0.4248 0.8952 0.3641; 0.3517 0.8771 0.6227; 0.4161 0.8795 0.8737; 0.6386 0.1164 0.1485; 0.6020 0.1146 0.3987; 0.6455 0.1245 0.6520; 0.5838 0.1308 0.9004; 0.5778 0.3646 0.1281; 0.6721 0.3524 0.3739; 0.5908 0.3665 0.6219; 0.6607 0.3721 0.8789; 0.6478 0.6191 0.1451; 0.6004 0.6121 0.3937; 0.6463 0.6212 0.6433; 0.5979 0.6262 0.8930; 0.5832 0.8578 0.1218; 0.6713 0.8496 0.3681; 0.5996 0.8708 0.6248; 0.6694 0.8678 0.8760; 0.8859 0.1435 0.1494; 0.8503 0.1208 0.4055; 0.8939 0.1300 0.6478; 0.8363 0.1465 0.8903; 0.8379 0.3939 0.1173; 0.9186 0.3842 0.3709; 0.8434 0.3845 0.6259; 0.9156 0.4020 0.8719; 0.8952 0.6392 0.1475; 0.8518 0.6200 0.4006; 0.8972 0.6289 0.6462; 0.8469 0.6441 0.8943; 0.8379 0.8938 0.1231; 0.9195 0.8818 0.3759; 0.8475 0.8850 0.6248; 0.9180 0.9035 0.8695"}}, "notes_on_the_results": {"doubts": ["In PBEsol the band by the tetragonal structure turns sharply at its highest image, which thus wasn't climbing when the band ended. So that barrier is only that image's height, and may be no saddle's.", "In r²SCAN the band with the layers changing roles settled on another way than in r²SCAN+rVV10, so its top (5.6 meV per formula unit) isn't counted as this route's barrier.", "In PBEsol the band with the layers changing roles settled on another way than in r²SCAN+rVV10, so its top (8.3 meV per formula unit) isn't counted as this route's barrier.", "In LDA the band with the layers changing roles settled on another way than in r²SCAN+rVV10, so its top (14.2 meV per formula unit) isn't counted as this route's barrier.", "In r²SCAN+rVV10 the band with the layers changing roles turns sharply at its highest image, which thus wasn't climbing when the band ended. So that barrier is only that image's height, and may be no saddle's."]}, "run_times": ["tighter r²SCAN+rVV10 relaxations of the phases in our DFT code, 6 runs (95 atoms): 66 to 188 s each on 8 vCPUs (AMD EPYC, Intel Xeon).", "one route's r²SCAN+rVV10 relaxations and elastic bands in our DFT code, with starts and steps from PET-MAD, 5 runs (95 atoms): 544 to 1,547 s each on 8 vCPUs (AMD EPYC, Intel Xeon).", "a search for paths with PET-MAD, and its r²SCAN+rVV10 saddles in our DFT code, 2 runs (95 atoms): 1,063 to 1,258 s each on 16 vCPUs (AMD EPYC, Intel Xeon).", "r²SCAN+rVV10 single points in our DFT code, with a search for lower electronic states and Bader charges (95 atoms): 3,094 s on 8 vCPUs (Intel Xeon).", "the phases, bands and saddle relaxed again in r²SCAN, in our DFT code, with steps from PET-MAD (95 atoms): 3,488 s on 8 vCPUs (AMD EPYC).", "tighter r²SCAN relaxations of the phases in our DFT code (95 atoms): 191 s on 8 vCPUs (AMD EPYC).", "r²SCAN single points in our DFT code, with a search for lower electronic states (95 atoms): 2,074 s on 8 vCPUs (Intel Xeon).", "the phases, bands and saddle relaxed again in PBEsol, in our DFT code, with steps from PET-MAD (95 atoms): 2,647 s on 8 vCPUs (Intel Xeon).", "tighter PBEsol relaxations of the phases in our DFT code (95 atoms): 317 s on 8 vCPUs (Intel Xeon).", "PBEsol single points in our DFT code, with a search for lower electronic states (95 atoms): 192 s on 8 vCPUs (AMD EPYC).", "the phases, bands and saddle relaxed again in LDA, in our DFT code, with steps from PET-MAD (95 atoms): 3,015 s on 8 vCPUs (AMD EPYC).", "tighter LDA relaxations of the phases in our DFT code (95 atoms): 120 s on 8 vCPUs (AMD EPYC).", "LDA single points in our DFT code, with a search for lower electronic states (95 atoms): 300 s on 8 vCPUs (AMD EPYC 9755).", "HSE06 single points in our DFT code, with a search for lower electronic states (95 atoms): 4,887 s on 16 vCPUs (Intel Xeon).", "r²SCAN+rVV10 single points in our DFT code, with a search for lower electronic states and Berry phases (95 atoms): 2,687 s on 8 vCPUs (Intel Xeon).", "r²SCAN single points in our DFT code, with a search for lower electronic states and Berry phases (95 atoms): 1,924 s on 8 vCPUs (AMD EPYC).", "PBEsol single points in our DFT code, with a search for lower electronic states and Berry phases (95 atoms): 1,339 s on 8 vCPUs (Intel Xeon).", "LDA single points in our DFT code, with a search for lower electronic states and Berry phases (95 atoms): 478 s on 8 vCPUs (AMD EPYC).", "r²SCAN+rVV10 single points in our DFT code, with a search for lower electronic states (95 atoms): 308 s on 8 vCPUs (Intel Xeon).", "HSE06 single points in our DFT code, with a search for lower electronic states (95 atoms): 91 s on one H100."]}